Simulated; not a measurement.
{"formula": "Sr2CaZn6", "space_group": "P6/mmm", "property": "electric field gradients and quadrupole couplings", "method": {"name": "r²SCAN", "program": "our DFT code", "known_error": "In our tests on 74 crystals, 83 quadrupole couplings of various elements lay typically 10% from the measured ones, and within 25% four times in five, though small ones can be far off."}, "notes": ["The gradients are for atoms at rest. Vzz is the tensor's principal value of largest size. A coupling is the size of eQVzz/h, for the isotope's tabulated quadrupole moment Q (Stone, IAEA, INDC(NDS)-0833, 2021)."], "caution": "Some of these results are doubtful; see the notes after them.", "structure": {"cell": {"a": 7.702, "c": 4.202}, "sites": [["Sr", "2c", "1/3", "2/3", 0], ["Ca", "1a", 0, 0, 0], ["Zn", "6k", 0.3293, 0, 0.5]], "relaxed_in": "r²SCAN", "starting_structure": "a calculated one from the Alexandria database"}, "values": {"sites": {"Sr": {"Vzz_1e21_V_per_m2": -2.93, "asymmetry": 0.0, "isotope": "87Sr", "quadrupole_coupling_size_MHz": 21.6, "highest_NQR_line_MHz": 3.61}, "Ca": {"Vzz_1e21_V_per_m2": -0.41, "asymmetry": 0.0, "isotope": "43Ca", "quadrupole_coupling_size_MHz": 0.405, "highest_NQR_line_MHz": 0.087}, "Zn": {"Vzz_1e21_V_per_m2": 6.79, "asymmetry": 0.09, "Vzz_axis": "along c", "isotope": "67Zn", "quadrupole_coupling_size_MHz": 20.0, "highest_NQR_line_MHz": 6.0}}}, "ground_state": {"method": "r²SCAN", "program": "our DFT code", "energy_above_hull_meV_per_atom": 18, "magnetic_order": "none"}, "repeats": [{"of": "a calculation of field gradients", "report": ["Electric field gradients at Zn, by VASP in r²SCAN, for the crystal at rest. Vzz is the tensor's principal value of largest size, in 10²¹ V/m², and η its asymmetry. C_Q is the size of eQVzz/h, for ⁶⁷Zn, which has spin 5/2 and Q = +122 mb. Every atom is held where it was in our DFT code's calculation of the field gradients.", "Zn: Vzz = +6.41 along c and η = 0.11, so ⁶⁷Zn has C_Q = 18.9 MHz and its highest NQR line at 5.66 MHz.", "Vzz at other sites: Sr −3.06, Ca −0.36.", "In our tests in r²SCAN, gradients of over 10²¹ V/m² differed between the two codes by 2.5% in the median, and by 14% or more at one site in ten.", "The number of sites follows from the structure, which the repeat holds, so it isn't checked."]}], "notes_on_the_results": {"notes": ["At Sr and Ca, a coarser mesh of k-points may change the gradient by up to a quarter, or by 0.04 × 10²¹ V/m² where it is small."]}, "run_times": {"this_property": ["Our DFT code, r²SCAN single point with electric field gradients (9 atoms, 2,420 k-points): 15 s on 16 vCPUs (AMD EPYC).", "Our DFT code, r²SCAN single point with electric field gradients (9 atoms, 1,215 k-points): 30 s on 4 vCPUs (AMD EPYC).", "Together these used 6.0 vCPU-minutes."]}}